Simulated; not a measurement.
{"formula": "Cu2Au3In", "space_group": "Cmmm", "property": "plasma frequency and Fermi velocity", "method": {"name": "r²SCAN", "program": "The DFT code and BoltzTraP2 26.3.1", "known_error": "In our tests on 28 metals, its plasma frequencies missed the measured ones by 13% in the median and were mostly too high, most of all in the magnets Fe and FeSn, at 1.7 and 2.6 times the measured."}, "notes": ["BoltzTraP2 interpolated the bands from 9178 irreducible k-points. The sums over the Fermi surface are at 300 K, without spin–orbit coupling. The plasma frequency is Drude's, unscreened. All electrons are taken to have one mean free path λ, which isn't calculated. Correlations that make electrons heavier are left out."], "values": {"plasma_frequency_eV": 8.01, "rms_fermi_velocity_1e5_m_per_s": 11.8, "resistivity_times_mean_free_path_1e-16_ohm_m2": 9.23, "lowest_plasma_frequency_eV": 7.93, "highest_plasma_frequency_eV": 8.16, "resistivity_times_mean_free_path_along_best_axis_1e-16_ohm_m2": 8.77, "resistivity_times_mean_free_path_along_worst_axis_1e-16_ohm_m2": 9.62}, "structure": {"cell": {"a": 4.329, "b": 13.01, "c": 6.898}, "sites": [["Cu", "2a", 0, 0, 0], ["Cu", "2d", 0, 0, 0.5], ["Cu", "4i", 0, 0.3268, 0], ["Au", "4l", 0, 0.5, 0.218], ["Au", "8n", 0, 0.1619, 0.2305], ["In", "4j", 0, 0.344, 0.5]], "relaxed_in": "r²SCAN", "starting_structure": "a calculated one from the Alexandria database"}, "ground_state": {"method": "r²SCAN", "program": "dft", "energy_above_hull_meV_per_atom": 46, "magnetic_order": "none"}, "notes_on_the_results": {"notes": ["The plasma frequency is 8.16 eV along a, 7.93 along c and 7.93 along b, with a root mean square of 8.01. On their own k-mesh, these sums have 0.29 states per eV and atom at the Fermi level.", "The resistivity times λ is 8.77 × 10⁻¹⁶ Ω m² along a, 9.33 along b and 9.62 along c, with a harmonic mean of 9.23."]}, "run_times": {"this_property": ["r²SCAN single point with band energies, 26 runs (12 atoms, 216 k-points): from 13 s (bands at 83 k-points) to 59 s (bands at 765 k-points) on 16 vCPUs, summing to 13 min.", "BoltzTraP2, band interpolation and Boltzmann transport, 4 runs (12 atoms, 7 bands): from 12 s (478 irreducible k-points) to 17 s (1,197 irreducible k-points) on 4 vCPUs (AMD EPYC), summing to 56 s.", "BoltzTraP2, band interpolation and Boltzmann transport, 2 runs (12 atoms, 7 bands): 44 s (3,210 irreducible k-points) and 4.6 min (9,178 irreducible k-points) on 32 vCPUs (Intel Xeon).", "Together these used 6.4 vCPU-hours."]}}